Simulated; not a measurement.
{"formula": "Ba4Pd4Ga", "space_group": "P4_2/n", "property": "relaxed structure and formation energy", "method": {"name": "r²SCAN", "program": "dft", "known_error": "On alloys and other crystals with few anions or none in our tests, it missed measured formation enthalpies by 0.05 eV per atom and volumes by 1.5% on average. Its competing phases and elements may have used any of our builds. Put on one zero, their energies agreed within 0.13 meV per atom in nine of ten, but about one magnetic run in fifty ended in another state."}, "notes": ["A learned potential took the relaxation's first steps, and DFT finished it. No distortion of lower symmetry was looked for, except any that an order of spins or orbitals brings, so the crystal may be unstable against one.", "The hull is built from a list of measured and predicted phases of these elements, in the same method. Most of those were relaxed by a learned potential and then loosely by DFT, which in a few left the potential's cell as it was.", "In our tests the cohesive energies of 22 transition metals missed by 0.4 eV per atom on average, and a compound carries its elements' errors in proportion.", "The states at the Fermi level are averaged over about 0.1 eV.", "The formation energy is relative to bcc Ba, fcc Pd (ferromagnetic in r²SCAN, unlike the real metal; the moments lower that metal by about 10 meV per Pd atom) and α-Ga.", "Our list of phases has no other structure of this formula, so none was compared."], "values": {"formation_energy_eV_per_atom": -0.562, "energy_above_hull_meV_per_atom": 66, "cohesive_energy_eV_per_atom": 3.6, "band_gap_eV": 0.0, "states_at_fermi_level_per_eV_per_atom": 0.55, "unenhanced_sommerfeld_coefficient_mJ_per_K2_per_mol_of_atoms": 1.3, "density_g_per_cm3": 6.49, "volume_Å3_per_atom": 29.71, "magnetic_order": "none", "dimensions_of_bonding": 3, "is_polar": false, "nearest_neighbours_Å": {"Pd–Ga": 2.51, "Ba–Pd": 3.17}, "neighbours": {"Ba": "6 Pd at 3.17 to 3.68 Å, 1 Ga at 3.40 Å and 1 Ba at 3.69 Å", "Pd": "1 Ga at 2.51 Å, 1 Pd at 2.78 Å (Ga–Pd–Pd 134°) and 6 Ba at 3.17 to 3.68 Å", "Ga": "4 Pd at 2.51 Å and 4 Ba at 3.40 Å"}, "lowest_mixture_of_other_formulas": [{"formula": "BaPd", "space_group": "P6_3/mmc", "share_of_atoms": 0.667, "formation_energy_eV_per_atom": -0.589, "structure_is_from": "the Materials Project"}, {"formula": "BaPdGa", "space_group": "P2_13", "share_of_atoms": 0.333, "formation_energy_eV_per_atom": -0.705, "structure_is_from": "Alexandria"}], "energy_above_that_mixture_meV_per_atom": 66}, "structure": {"origin_choice": 2, "cell": {"a": 9.202, "c": 6.315}, "sites": [["Ba", "8g", 0.0275, 0.6879, 0.0945], ["Pd", "8g", 0.03, 0.3633, 0.4161], ["Ga", "2a", 0.25, 0.25, 0.25]], "relaxed_in": "r²SCAN", "before_relaxation": {"source": "a calculated one from the Alexandria database", "space_group": "P4_2/n", "origin_choice": 2, "cell": {"a": 9.258, "c": 6.425}, "sites": [["Ba", "8g", 0.029, 0.6876, 0.1002], ["Pd", "8g", 0.0282, 0.3641, 0.4097], ["Ga", "2a", 0.25, 0.25, 0.25]]}}, "notes_on_the_results": {"notes": ["No lower state came from starting with parallel or opposed spins."]}, "run_times": {"relaxation_and_ground_state": ["The learned potential PET-MAD, first guess at the structure, which DFT may not use (18 atoms): 14 s on 4 vCPUs (Intel Xeon).", "r²SCAN single point, 3 runs (18 atoms): from 21 s (72 k-points, light settings) to 34 s (16 k-points, spin-polarised) on 4 vCPUs (Intel Xeon), summing to 88 s.", "r²SCAN single point, 9 runs: from 14 s (18 atoms, 160 k-points) to 47 s (36 atoms, 32 k-points, spin-polarised, light settings) on 16 vCPUs (Intel Xeon), summing to 3.8 min.", "r²SCAN relaxation (18 atoms, 72 k-points, 5 steps): 21 s on 16 vCPUs (Intel Xeon).", "r²SCAN single point with band energies (18 atoms, 90 k-points, bands at 83 k-points): 39 s on 16 vCPUs (Intel Xeon).", "Together these used 84 vCPU-minutes."]}}